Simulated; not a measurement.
{"formula": "Hf3Co2Rh", "space_group": "P4/mmm", "property": "electric field gradients and quadrupole couplings", "method": {"name": "r²SCAN", "program": "dft", "known_error": "In our tests on 74 crystals, none a known magnet or with a U, 83 quadrupole couplings lay typically 10% from the measured ones, but small ones can be far off, and in four salts with nearly degenerate d orbitals Fe's Mössbauer splittings were mostly 1.6 to 3 times too large."}, "notes": ["The gradients are for atoms at rest. Vzz is the tensor's principal value of largest size. A coupling is the size of eQVzz/h, for the isotope's tabulated quadrupole moment Q (Stone, IAEA, INDC(NDS)-0833, 2021). A site's number counts its element's sites in the structure's order.", "Spin–orbit coupling is left out, which can move the gradients at and beside Hf. In our tests it moved some heavy elements' by next to nothing, and Bi's in Bi₂Se₃ by over half.", "The gradients are those of the magnetic state, whose order, uneven filling of the orbitals or slight distortion can give a site a gradient or an asymmetry that the structure's symmetry forbids. Where it makes a site's atoms differ, the largest is given. An NQR line leaves out the hyperfine field of that order, which would split it.", "The remaining notes are on the crystal's structure and ground state.", "r²SCAN puts the magnetic metals Cr, Fe and Co too low in energy beside many of their compounds, so one that has been made can seem unstable, most of all where that element is among its competing phases.", "r²SCAN can give a metal moments that are too large, or that the real one lacks, and can choose the wrong order."], "caution": "Some of these results are doubtful; see the notes after them.", "values": {"sites": {"Hf1": {"Vzz_1e21_V_per_m2": -1.78, "asymmetry": 0.0, "isotope": "177Hf", "quadrupole_coupling_size_MHz": 145, "highest_NQR_line_MHz": 31.1}, "Hf2": {"Vzz_1e21_V_per_m2": 1.78, "asymmetry": 0.0, "isotope": "177Hf", "quadrupole_coupling_size_MHz": 145, "highest_NQR_line_MHz": 31.0}, "Co": {"Vzz_1e21_V_per_m2": 0.49, "asymmetry": 0.0, "Vzz_axis": "along c", "isotope": "59Co", "quadrupole_coupling_size_MHz": 5.01, "highest_NQR_line_MHz": 1.07}, "Rh": {"Vzz_1e21_V_per_m2": -3.66, "asymmetry": 0.0}}}, "structure": {"cell": {"a": 3.209, "c": 9.545}, "sites": [["Hf", "1a", 0, 0, 0], ["Hf", "2g", 0, 0, 0.3278], ["Co", "2h", 0.5, 0.5, 0.167], ["Rh", "1d", 0.5, 0.5, 0.5]], "relaxed_in": "r²SCAN", "starting_structure": "a calculated one from the Alexandria database"}, "ground_state": {"method": "r²SCAN", "program": "dft", "energy_above_hull_meV_per_atom": 18, "magnetic_order": "ferromagnetic"}, "notes_on_the_results": {"notes": ["By Löwdin's projections, Co's d orbitals hold 7.75 electrons, and dxy + dx²−y² − (dxz + dyz)/2 − dz² is −0.02, with z along the axis of Vzz. These counts move charge from anions to cations, so they compare only between sites with like neighbours, and to about 0.03 electron. A positive imbalance makes Vzz more positive, but uneven p orbitals, which aren't counted, often outweigh it.", "At Hf1, Hf2 and Rh, a coarser mesh of k-points may change the gradient by up to a quarter, or by 0.04 × 10²¹ V/m² where it is small."]}, "run_times": {"this_property": ["r²SCAN single point with electric field gradients, 2 runs (6 atoms, spin-polarised): 37 s (1,960 k-points) and 74 s (3,888 k-points) on 16 vCPUs (AMD EPYC).", "r²SCAN single point (6 atoms, 1,024 k-points, spin-polarised): 92 s on 4 vCPUs (AMD EPYC).", "Together these used 36 vCPU-minutes."]}}